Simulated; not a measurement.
{"formula": "Cs2PuB2O7", "space_group": "C2/c", "property": "effective masses", "method": {"name": "r²SCAN without spin–orbit coupling or phonons, as the bare bands' conductivity masses, averaged over each edge's carriers at 300 K", "program": "The DFT code and BoltzTraP2 26.3.1"}, "notes": ["A carrier's mass is the harmonic mean over directions.", "The distance to the next band is the least at one k-point, among the states within 0.1 eV of the edge.", "A density-of-states mass is that of one band with both spins which would hold as many carriers.", "The moments are held in their order, which a real crystal may have lost at 300 K. Another order, even of nearly the same energy, can halve or double a heavy mass.", "Values are capped at 50 mₑ. A heavier mass is only rough, and the interpolation's noise can make it far too light.", "In reality an actinide's 5f bands are much changed by spin–orbit coupling and by correlation, which are left out, so the figures for any edge that is made of them are only a rough guide.", "Coordinates of k are in the reciprocal axes of the conventional cell.", "The remaining notes are on the crystal's structure and ground state.", "A partly filled 5f shell has several states in r²SCAN, and a calculation can end in one that is up to 0.1 eV per atom above the lowest, with another gap and another ranking of the magnetic orders.", "r²SCAN puts the filled 5f levels of plutonium too high and the empty ones too low, so the real gap may be much wider than r²SCAN's, as it was by 1.5 to 2 eV in our tests of three dioxides.", "With spin–orbit coupling a gap in r²SCAN is usually too narrow, so it needn't be nearer the real one than the gap without.", "r²SCAN can choose the wrong magnetic order, or give one to a crystal that really has none."], "caution": "Some of these results are doubtful; see the notes after them.", "values": {"electron_mass_mₑ": 21, "electron_masses_by_direction_mₑ": {"along [101]": 9.7, "along b": 26, "along [10−1]": "over 50"}, "electron_density_of_states_mass_mₑ": 9.7, "effective_density_of_conduction_states_at_300_K_per_cm3": 7.6e+20, "conduction_bottom_at": "Γ", "distance_to_the_next_conduction_band_of_its_spin_eV": 0.0, "distance_to_the_conduction_bottom_of_the_other_spin_eV": 0.45, "hole_mass_mₑ": 6.1, "hole_masses_by_direction_mₑ": {"along b": 3.7, "along [101]": 4.5, "along [10−1]": "over 50"}, "hole_density_of_states_mass_mₑ": 5.2, "effective_density_of_valence_states_at_300_K_per_cm3": 3e+20, "valence_top_at": "zone-boundary point k = (1, 0, 0)", "distance_to_the_next_valence_band_of_its_spin_eV": 0.0, "distance_to_the_valence_top_of_the_other_spin_eV": 0.44}, "structure": {"cell": {"a": 13.177, "b": 5.327, "c": 13.332, "beta": 117.17}, "sites": [["Cs", "8f", 0.1009, 0.2166, 0.6504], ["Pu", "4c", 0.25, 0.25, 0], ["B", "8f", 0.0866, 0.2567, 0.3533], ["O", "4e", 0, 0.1691, 0.25], ["O", "8f", 0.1192, 0.4998, 0.8671], ["O", "8f", 0.1321, 0.0782, 0.4354], ["O", "8f", 0.1888, 0.3149, 0.0934]], "relaxed_in": "r²SCAN", "starting_structure": "a guess, made by putting other elements into another crystal's structure, and relaxing or resizing it with learned potentials"}, "ground_state": {"method": "r²SCAN", "program": "dft", "energy_above_hull_meV_per_atom": 0, "magnetic_order": "ferromagnetic", "kind_of_order_is_decided_in_this_method": false}, "notes_on_the_results": {"notes": ["Electrons, whose edge lies at Γ: 9.74 mₑ along [101], 26.2 along b and 280 along [10−1], with a harmonic mean of 20.8. Their density-of-states mass, that of one band with both spins which would hold as many carriers as all their valleys do, is 9.75 mₑ. At the edge's own wavevector, the next band of its spin lies 0.10 eV higher. Among the states within 0.1 eV of the edge, that vertical distance falls to zero. The other spin's edge lies about 0.45 eV higher.", "The valence band comes within 0.02 eV of its top at Γ too.", "Holes, whose edge lies at the zone-boundary point k = (1, 0, 0): 3.68 mₑ along b, 4.52 along [101] and over 620 along [10−1], with a harmonic mean of 6.07. Their band comes within 0.02 eV of that edge at Γ, where the gap counts as direct. Their density-of-states mass, that of one band with both spins which would hold as many carriers as all their valleys do, is 5.20 mₑ. At the edge's own wavevector, the next band of its spin lies 0.12 eV lower. Among the states within 0.1 eV of the edge, that vertical distance falls to zero. The other spin's edge lies about 0.44 eV lower.", "The gap of these bands, 1.41 eV, is well under HSE06's, 2.98, so their edges may be other states than the real ones, or have other shapes.", "The remaining notes are on the crystal's structure and ground state.", "The ground state's moments on plutonium are the spins alone, without the orbital moments that spin–orbit coupling brings. The real moments on plutonium, and their order, may be quite different, or they may vanish.", "The magnetic order is undecided, since the lowest states are too close to rank with confidence.", "The gap depends on the order: in r²SCAN and on the same k-points, another state, with opposed spins and no net moment, has a gap that is 0.10 eV wider."], "on_the_method": {"known_error": "We have no test on magnets or on bands as narrow as its electrons' and holes', whose masses depend strongly on the functional, and whose real carriers often hop as small polarons."}}, "run_times": {"this_property": ["r²SCAN single point with band energies, 6 runs (24 atoms, 120 k-points, spin-polarised): from 83 s (bands at 1 k-point) to 4.5 min (bands at 320 k-points) on 16 vCPUs (Intel Xeon), summing to 17 min.", "BoltzTraP2, band interpolation and Boltzmann transport (24 atoms, 12 bands, 273 irreducible k-points): 7 s on 4 vCPUs (Intel Xeon).", "Together these used 4.4 vCPU-hours."]}}